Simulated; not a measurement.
{"formula": "K3AgMn2Cl8", "space_group": "P-3m1", "property": "altermagnetism and spin splitting", "method": {"name": "r²SCAN+U+rVV10 (U = 1.7 eV on Mn)", "program": "dft", "known_error": "Its classing of a given order agreed with a second analysis for all 137 antiferromagnets in our tests, so it is as sure as the calculated order and structure."}, "notes": ["The remaining notes are on the crystal's structure and ground state.", "In our tests on five chlorides and bromides, the gap in r²SCAN with a U was up to 1.5 eV too narrow.", "r²SCAN+U+rVV10 can choose the wrong magnetic order, or give one to a crystal that really has none."], "values": {"is_altermagnet": false, "largest_spin_moment_within_a_sphere_μB": 4.26}, "structure": {"cell": {"a": 7.166, "c": 8.927}, "sites": [["K", "1a", 0, 0, 0], ["K", "2d", "1/3", "2/3", 0.4039], ["Ag", "1b", 0, 0, 0.5], ["Mn", "2d", "1/3", "2/3", 0.8169], ["Cl", "2d", "1/3", "2/3", 0.0736], ["Cl", "6i", 0.1648, 0.8352, 0.693]], "relaxed_in": "r²SCAN+U+rVV10 (U = 1.7 eV on Mn)", "starting_structure": "a calculated one from the Alexandria database"}, "ground_state": {"method": "r²SCAN+U+rVV10", "program": "dft", "energy_above_hull_meV_per_atom": 95, "magnetic_order": "antiferromagnetic"}, "notes_on_the_results": {"notes": ["In the calculated order, spins are opposed in 2/3 of the Mn–Mn pairs at 5.27 Å and in 2/3 at 7.01 Å. The real crystal's pattern can be another.", "It isn't an altermagnet, since a translation takes one spin's atoms to the other's, which makes the two spins' bands the same at every k-point. None of the orders that were searched is one."]}}